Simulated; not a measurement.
{"material": "amorphous SiO₂/largely crystalline HfO₂ with an oxide layer of 50% Al and 50% Tm", "family": "dipole layers between amorphous silica and largely crystalline hafnia", "design": {"dopant": "Tm", "codopant": "Al", "share": 50}, "added_cations_1e14_per_cm2": {"Al": 3.63, "Tm": 3.63}, "method": "Learned potentials made this structure. NEP89 quenched the two films, and PET-MAD relaxed them, and then, with every mass set to 25 u, melted the middle of the stack at 5000 K, held it at 3200 K for 4.5 ps, cooled it to 1400 K in 9 ps and then to 100 K, and relaxed it. r²SCAN in our DFT code at 500 eV (PAW, Γ point, dipole correction) then relaxed it for up to 12 steps, towards 0.12 eV/Å. Atoms tagged 0 stayed where the potentials put them, and those tagged 2 moved as one body. The undoped stacks' and crystalline oxides' values were calculated beforehand in our DFT code, with the same PAW files. A threshold shift is the vacuum step of a blank, which is the same stack with a layer of HfO₂, less this stack's. The learned potential is poor for open 4f shells, so it melted Lu in place of Tm, and only the DFT relaxation tells the two apart. There Tm is trivalent, with its 4f electrons held in the core, so their levels are left out of the gap.", "check_against_measurements": "This method missed its check: for six elements, differences between mean shifts were 0.32 V off, where 0.25 was allowed and predicting no change gives 0.44. That supports a large change's direction, and not its size. The other quantities are unchecked. Measured with Al alone, in other stacks: +40 mV for each 10¹⁴/cm² (Suarez-Segovia et al., IEEE Electron Device Letters), and +0.12 V for 0.56 nm of its oxide (Zheng et al., IEEE Transactions on Electron Devices, 2022). No measured shift was compared for Tm.", "limits": "There is no silicon channel, gate metal or fixed charge, and the layer was put at the interface by hand. The potentials have no explicit long-range electrostatics. PET-MAD's energies favour large dipoles more than r²SCAN's do, so it probably exaggerates differences between layers. The slab's free faces can set its gap. The melt's height is fixed by an assumed volume for each oxide, which the added thickness mostly repeats.", "note": "This is one small glass. Its step scatters from glass to glass by 0.6 to 1.2 V, depending on the layer, so only the mean of many is a prediction. A state's shares are as our DFT code divides it among the atoms, and another division would give other shares.", "caution": "Some of these results are doubtful; see the notes after them.", "zero_of_the_shifts": "The blank only adds HfO₂ to HfO₂, which should shift nothing, yet its vacuum step lies 0.26 ± 0.05 V from that of the stack with no layer, for an unknown cause. So the zero of these shifts is unsure by about that much, and those from the blank were mostly more negative than the measured ones. This layer's mean shift is negative from the blank and positive from the stack with no layer, so the calculation doesn't show which way it moves a threshold.", "threshold_shift_of_all_cells_V": {"mean": -0.088, "standard_error": 0.086, "cells": 127, "mean_from_the_stack_with_no_layer": 0.173}, "r2SCAN": {"vacuum_step_hafnia_less_silica_eV": -0.039, "slab_gap_eV": 3.588, "highest_filled_state_shares": {"O": 0.95, "Si": 0.0, "Hf": 0.05, "Tm": 0.0, "Al": 0.0}, "lowest_empty_state_shares": {"O": 0.4, "Si": 0.03, "Hf": 0.54, "Tm": 0.02, "Al": 0.02}, "threshold_shift_V": -0.845, "largest_force_left_eV_per_angstrom": 0.167, "dopants": {"Al": {"effective_coordination_number": 3.97, "oxygen_bond_angstrom": 1.77, "share_of_its_oxygens_on_Si": 0.19, "share_of_its_oxygens_on_Hf": 0.81}, "Tm": {"effective_coordination_number": 5.91, "oxygen_bond_angstrom": 2.248, "share_of_its_oxygens_on_Si": 0.58, "share_of_its_oxygens_on_Hf": 0.53}}, "Si_O_Si_bridges": 40, "oxygens_on_one_Si": 16, "O_O_bonds": 0}, "structure_from_the_learned_potentials": {"cell_angstrom": [10.5, 10.5, 29.0], "elements": "O Si O O O O Si O O O Si O O Si O O Si Si Si O O Si O O O Si Si O Si O O O Si O O Si Si O O Si O Si O Si O O O O Si Si O O Si O O Si O O Si O O O O O O O Si O O O Si O O O Hf O O O O O Hf O O Hf O O Hf O O O Hf O O O Hf O O O Hf O Hf O O O O O O O O O O O Hf O O Hf Hf Hf O O Hf O O Hf Hf Hf Hf Hf Hf Hf O O O Hf Hf Hf O O O O O O Hf O Tm O O Tm O O O O Al O O Tm O Tm O O O Al Al Al", "tags": "01001000101100110111010010110011010010011000100000010010000101110110111111221222111211221221211221211122211212222211212222212122211111112111121211111111111111111111", "positions_angstrom": [[7.891, 5.193, 6.544], [9.285, 1.987, 10.7], [6.822, 0.282, 8.274], [1.609, 0.13, 8.225], [1.905, 1.463, 10.498], [0.536, 1.276, 6.103], [8.693, 3.921, 7.208], [8.406, 7.182, 8.246], [2.53, 9.7, 11.885], [0.491, 7.145, 8.138], [8.883, 4.799, 10.258], [7.818, 1.834, 10.084], [2.058, 3.404, 5.594], [9.74, 7.282, 9.184], [9.832, 6.097, 10.276], [7.183, 9.344, 10.234], [4.563, 2.6, 8.483], [8.167, 10.254, 15.954], [2.664, 5.263, 11.839], [7.358, 5.009, 10.656], [5.439, 8.671, 7.978], [8.407, 8.767, 11.077], [3.94, 5.146, 5.456], [1.858, 6.798, 5.865], [3.077, 5.602, 10.316], [4.308, 0.776, 6.154], [6.504, 6.268, 11.211], [5.377, 8.807, 16.373], [6.03, 9.64, 9.128], [7.02, 7.79, 6.071], [9.531, 0.414, 15.376], [3.731, 2.041, 12.501], [7.302, 1.797, 8.54], [9.663, 8.648, 10.024], [4.41, 7.724, 5.71], [0.564, 7.515, 6.542], [8.137, 4.53, 15.637], [9.622, 7.086, 5.914], [4.414, 2.258, 5.406], [2.937, 2.519, 11.198], [9.134, 9.187, 12.46], [1.221, 1.483, 9.027], [6.127, 2.892, 8.581], [3.434, 6.524, 6.192], [3.844, 4.769, 12.815], [3.928, 3.719, 7.528], [5.436, 10.142, 5.797], [4.317, 1.161, 7.746], [8.194, 6.815, 6.665], [3.628, 3.622, 5.94], [8.135, 2.38, 7.256], [1.908, 6.439, 12.658], [0.884, 2.815, 6.524], [3.536, 6.479, 7.802], [10.157, 1.479, 9.432], [1.424, 10.497, 6.603], [8.848, 4.271, 8.769], [2.868, 0.084, 5.866], [5.616, 8.594, 6.361], [9.553, 3.585, 11.108], [0.703, 9.109, 6.284], [4.642, 8.391, 12.189], [1.898, 3.796, 11.607], [4.78, 10.095, 10.089], [10.112, 3.799, 6.435], [3.952, 2.805, 9.965], [3.855, 6.698, 9.41], [1.507, 2.741, 8.04], [5.421, 6.612, 10.032], [7.713, 7.357, 11.563], [3.804, 9.12, 11.011], [3.234, 8.114, 9.85], [10.112, 0.716, 19.957], [2.446, 5.167, 17.105], [10.078, 0.539, 22.065], [8.33, 9.923, 21.778], [1.115, 10.136, 17.25], [6.578, 9.601, 23.59], [8.329, 7.199, 21.586], [8.326, 1.95, 21.579], [0.868, 3.87, 16.637], [1.286, 1.75, 13.485], [9.5, 3.712, 15.389], [4.827, 8.454, 23.167], [4.058, 0.168, 14.787], [8.332, 10.135, 17.577], [1.327, 8.455, 23.171], [1.326, 4.677, 21.781], [5.029, 6.05, 15.386], [4.827, 9.924, 21.775], [8.327, 3.2, 23.165], [2.868, 7.614, 15.617], [8.328, 4.674, 21.778], [10.121, 5.16, 17.574], [8.452, 5.633, 18.757], [3.078, 1.908, 23.534], [3.082, 7.159, 23.543], [9.799, 5.508, 13.15], [6.577, 5.788, 22.069], [3.048, 0.983, 19.738], [1.144, 8.437, 16.259], [10.023, 5.847, 19.967], [4.825, 4.676, 21.779], [6.574, 7.16, 23.538], [6.576, 1.908, 23.532], [4.915, 6.515, 17.773], [7.863, 8.743, 15.354], [4.824, 7.201, 21.583], [3.076, 5.74, 19.946], [4.825, 1.95, 21.578], [10.074, 1.907, 23.537], [1.327, 9.925, 21.778], [3.077, 0.539, 22.063], [1.324, 7.203, 21.588], [7.386, 2.267, 18.177], [8.298, 0.846, 19.096], [8.329, 8.453, 23.169], [3.069, 1.879, 14.421], [3.076, 9.601, 23.591], [1.324, 1.952, 21.581], [4.826, 3.2, 23.164], [10.079, 9.6, 23.594], [10.075, 7.158, 23.547], [1.277, 5.802, 18.982], [10.077, 5.79, 22.072], [1.2, 1.797, 19.368], [1.326, 3.203, 23.167], [6.579, 0.537, 22.063], [3.076, 5.791, 22.071], [6.582, 7.298, 16.446], [7.845, 7.247, 17.934], [1.484, 3.65, 18.88], [6.471, 0.477, 19.912], [6.15, 2.72, 16.705], [4.867, 5.285, 19.292], [4.892, 1.593, 19.384], [6.576, 4.349, 23.592], [10.366, 2.056, 17.716], [1.333, 4.475, 14.672], [7.816, 6.064, 15.173], [6.196, 5.855, 12.73], [10.076, 4.348, 23.594], [5.317, 4.676, 14.043], [3.075, 4.349, 23.594], [10.38, 3.345, 13.269], [4.981, 3.444, 18.492], [6.967, 3.608, 14.902], [0.614, 10.388, 12.705], [6.823, 0.76, 15.734], [9.594, 1.388, 12.133], [1.723, 2.067, 16.004], [4.914, 1.113, 17.399], [0.372, 0.942, 16.426], [6.723, 5.476, 19.886], [1.313, 7.45, 17.973], [8.762, 7.332, 13.716], [4.513, 3.102, 15.275], [3.357, 8.8, 13.83], [1.448, 9.558, 14.444], [0.059, 7.282, 14.937], [7.434, 4.545, 17.14], [0.796, 5.998, 13.963], [3.628, 6.323, 16.514], [5.223, 10.468, 16.087]]}, "structure_after_r2SCAN": {"cell_angstrom": [10.5, 10.5, 29.0], "elements": "O Si O O O O Si O O O Si O O Si O O Si Si Si O O Si O O O Si Si O Si O O O Si O O Si Si O O Si O Si O Si O O O O Si Si O O Si O O Si O O Si O O O O O O O Si O O O Si O O O Hf O O O O O Hf O O Hf O O Hf O O O Hf O O O Hf O O O Hf O Hf O O O O O O O O O O O Hf O O Hf Hf Hf O O Hf O O Hf Hf Hf Hf Hf Hf Hf O O O Hf Hf Hf O O O O O O Hf O Tm O O Tm O O O O Al O O Tm O Tm O O O Al Al Al", "tags": "01001000101100110111010010110011010010011000100000010010000101110110111111221222111211221221211221211122211212222211212222212122211111112111121211111111111111111111", "positions_angstrom": [[7.891, 5.193, 6.544], [9.271, 1.876, 10.666], [6.822, 0.282, 8.274], [1.609, 0.13, 8.225], [1.97, 1.492, 10.462], [0.536, 1.276, 6.103], [8.693, 3.921, 7.208], [8.406, 7.182, 8.246], [2.511, 9.535, 11.892], [0.491, 7.145, 8.138], [8.874, 4.744, 10.269], [7.793, 1.796, 10.082], [2.058, 3.404, 5.594], [9.74, 7.282, 9.184], [9.796, 6.071, 10.274], [7.174, 9.321, 10.224], [4.563, 2.6, 8.483], [8.07, 9.719, 15.652], [2.536, 5.313, 11.692], [7.327, 4.876, 10.615], [5.439, 8.671, 7.978], [8.314, 8.633, 11.081], [3.94, 5.146, 5.456], [1.858, 6.798, 5.865], [2.642, 5.71, 10.136], [4.308, 0.776, 6.154], [6.377, 6.052, 11.222], [5.008, 8.236, 15.639], [6.03, 9.64, 9.128], [7.02, 7.79, 6.071], [9.494, -0.25, 15.04], [3.811, 2.293, 12.556], [7.302, 1.797, 8.54], [9.624, 8.613, 10.067], [4.41, 7.724, 5.71], [0.564, 7.515, 6.542], [7.976, 3.995, 15.324], [9.622, 7.086, 5.914], [4.414, 2.258, 5.406], [2.942, 2.58, 11.2], [9.018, 8.921, 12.493], [1.221, 1.483, 9.027], [6.127, 2.892, 8.581], [3.434, 6.524, 6.192], [3.976, 4.925, 12.244], [3.928, 3.719, 7.528], [5.436, 10.142, 5.797], [4.317, 1.161, 7.746], [8.194, 6.815, 6.665], [3.628, 3.622, 5.94], [8.135, 2.38, 7.256], [1.887, 6.392, 12.718], [0.884, 2.815, 6.524], [3.536, 6.479, 7.802], [10.154, 1.431, 9.39], [1.424, 10.497, 6.603], [8.848, 4.271, 8.769], [2.868, 0.084, 5.866], [5.616, 8.594, 6.361], [9.544, 3.477, 11.061], [0.703, 9.109, 6.284], [4.644, 8.194, 12.082], [1.837, 3.794, 11.605], [4.796, 10.093, 10.129], [10.112, 3.799, 6.435], [3.98, 2.858, 9.978], [3.74, 6.65, 9.4], [1.507, 2.741, 8.04], [5.244, 6.329, 10.063], [7.547, 7.224, 11.443], [3.812, 9.061, 10.997], [3.278, 8.14, 9.764], [9.978, -0.074, 19.532], [2.239, 4.676, 16.986], [9.934, -0.412, 21.618], [8.186, 8.972, 21.331], [1.025, 9.875, 17.244], [6.434, 8.65, 23.143], [8.185, 6.248, 21.139], [8.182, 0.998, 21.132], [0.642, 3.372, 16.488], [1.364, 1.486, 13.162], [9.357, 3.221, 15.032], [4.683, 7.502, 22.72], [4.133, -0.181, 14.306], [8.246, 9.608, 17.255], [1.183, 7.504, 22.724], [1.182, 3.725, 21.334], [4.729, 5.433, 15.004], [4.683, 8.973, 21.328], [8.183, 2.249, 22.718], [2.513, 7.012, 15.416], [8.184, 3.723, 21.332], [9.924, 4.779, 17.185], [8.238, 5.109, 18.401], [2.934, 0.957, 23.087], [2.938, 6.208, 23.096], [9.851, 5.305, 13.041], [6.433, 4.837, 21.622], [2.972, 0.258, 19.284], [1.008, 8.095, 16.217], [9.83, 5.005, 19.584], [4.681, 3.725, 21.332], [6.43, 6.209, 23.091], [6.432, 0.957, 23.085], [4.707, 5.993, 17.379], [7.606, 8.247, 15.096], [4.68, 6.249, 21.136], [2.912, 4.952, 19.572], [4.681, 0.998, 21.132], [9.93, 0.956, 23.09], [1.183, 8.974, 21.331], [2.933, -0.412, 21.616], [1.18, 6.251, 21.141], [6.931, 1.668, 18.078], [8.135, 0.308, 18.81], [8.185, 7.501, 22.722], [2.966, 1.4, 14.311], [2.932, 8.65, 23.144], [1.18, 1.001, 21.134], [4.682, 2.249, 22.717], [9.935, 8.648, 23.147], [9.931, 6.206, 23.1], [1.116, 5.302, 18.745], [9.933, 4.839, 21.625], [1.068, 0.959, 18.873], [1.182, 2.252, 22.72], [6.435, -0.414, 21.616], [2.932, 4.84, 21.624], [6.29, 6.754, 16.072], [7.452, 6.707, 17.63], [1.217, 2.926, 18.491], [6.322, -0.354, 19.48], [5.959, 2.212, 16.405], [4.694, 4.692, 18.862], [4.823, 0.919, 18.969], [6.432, 3.398, 23.145], [9.975, 1.517, 17.343], [1.274, 4.244, 14.584], [7.714, 5.573, 15.041], [6.314, 5.563, 12.774], [9.932, 3.397, 23.148], [5.074, 4.078, 13.62], [2.931, 3.398, 23.147], [10.474, 3.168, 13.106], [4.712, 2.863, 18.075], [6.779, 3.156, 14.555], [0.505, 10.072, 12.755], [6.79, 0.269, 15.409], [9.586, 1.189, 12.05], [1.518, 1.611, 15.744], [4.758, 0.497, 16.952], [0.207, 0.457, 16.134], [6.557, 4.679, 19.47], [1.08, 7.046, 17.876], [8.539, 6.904, 13.539], [4.33, 2.705, 15.114], [3.346, 8.318, 13.772], [1.546, 9.414, 14.537], [-0.142, 7.126, 14.861], [7.35, 3.857, 16.854], [0.757, 5.841, 14.006], [3.382, 5.694, 16.166], [5.2, 9.945, 15.623]]}, "notes_on_the_results": {"known_limit": "Where our DFT code holds a lanthanide's 4f shell in the core, it uses pslibrary's PAW files with an added f projector. That projector was set by agreement with VASP, so a repeat in VASP isn't wholly independent. "}, "run_times": ["melt and quench of 2 cells with the learned potential PET-MAD, 64 runs (164 atoms): 3,037 to 5,929 s each on 4 vCPUs (AMD EPYC, Intel Xeon).", "r²SCAN relaxation in our DFT code, 127 runs (164 atoms): 94 to 840 s each on 16 vCPUs (AMD EPYC, Intel Xeon).", "HSE06 single point in our DFT code, 4 runs (164 atoms): 530 to 1,198 s each on 16 vCPUs (AMD EPYC, Intel Xeon)."]}